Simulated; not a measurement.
{"formula": "LiEu2Ge3", "space_group": "Pnnm", "property": "magnetic moments under pressure", "method": {"name": "r²SCAN, from cells of slightly less and more volume with the shape and atoms relaxed, at 0 K", "program": "dft", "known_error": "In our tests of r²SCAN on three strongly magnetic metals, the net moment's fall with pressure was within 12% of the measured one in two of them, but three times too small in YFe₂, and in 29 crystals whose d ln m/d ln V was 1 or more, another meta-GGA found no magnetic order in half, and typically differed by a factor of two in the rest."}, "notes": ["The remaining notes are on the crystal's structure and ground state.", "r²SCAN puts Eu's filled 4f levels too high, which narrows the gap of a compound of divalent Eu or closes it, and its volume can be 5% too small.", "r²SCAN can choose the wrong magnetic order in a metal."], "caution": "The crystal's structure or ground state is in some doubt; see the notes after the results.", "values": {"log_moment_slope_with_log_volume": 0.05, "hydrostatic_bulk_modulus_GPa": 47.5}, "structure": {"cell": {"a": 10.889, "b": 11.54, "c": 4.478}, "sites": [["Li", "4g", 0.1396, 0.2168, 0], ["Eu", "4g", 0.1779, 0.9302, 0], ["Eu", "4g", 0.4487, 0.1487, 0], ["Ge", "4g", 0.1109, 0.4566, 0], ["Ge", "4g", 0.2454, 0.6407, 0], ["Ge", "4g", 0.4713, 0.6028, 0]], "relaxed_in": "r²SCAN", "starting_structure": "a measured one from the Crystallography Open Database"}, "ground_state": {"method": "r²SCAN", "program": "dft", "energy_above_hull_meV_per_atom": 4, "magnetic_order": "antiferromagnetic", "kind_of_order_is_decided_in_this_method": false}, "notes_on_the_results": {"notes": ["With 2% less and more volume (steps of 0.02 in ln V), and the shape and atoms relaxed, in the same magnetic order, the pressure changes by +0.99 and −0.91 GPa, which is a bulk modulus of 47.5 GPa. Each 1% of volume changes a by 0.29%, b by 0.36% and c by 0.34%.", "The integral of the spin density's size, which is 2.38 μB per atom, changes by −0.10% when squeezed and by +0.10% when stretched, so d ln m/d ln V is 0.05.", "The remaining notes are on the crystal's structure and ground state.", "The magnetic order is undecided, since the lowest states are too close to rank with confidence."]}, "run_times": {"this_property": ["r²SCAN relaxation in a fixed cell, 6 runs (24 atoms, 192 k-points, spin-polarised): from 3.3 min (1 step) to 9.6 min (5 steps) on 16 vCPUs, summing to 38 min."]}}